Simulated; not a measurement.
{"formula": "LiMg2ReN4", "space_group": "Pmn2_1", "property": "lattice thermal conductivity", "of": {"temperature_K": 300}, "method": {"name": "the phonons' Boltzmann equation with three-phonon, four-phonon and isotope scattering, and wave-like tunnelling between branches, on forces from r²SCAN", "program": "The DFT code, phono3py 4.13 and FourPhonon 1.3, with our own scripts for the force constants", "known_error": "In our test of r²SCAN near 300 K on 44 crystals that are bonded in three dimensions, it lay typically 13% above single crystals' measured values and 50% above polycrystals', and one in ten was off by a factor of 2."}, "notes": ["The conductivity is a mean over directions, for the perfect lattice as it is at 0 K, whether or not that survives to this temperature.", "The force constants were fitted to the forces in 86 randomly displaced supercells, with Born charges found by perturbation theory with r²SCAN.", "The strongest bonds set the cubic forces' share, which says little of a loosely held atom.", "The carriers' medians are weighted by the heat that each mode carries, and that of the free path needn't be the product of the other two. These medians follow whichever modes still carry the heat, so more scattering can raise them.", "Branches are counted from the lowest at each wavevector.", "The phonons' mesh has 441 wavevectors, and a listed mode's share of the heat is that of all its equivalent wavevectors together. The modes nearest Γ also stand for the longer waves that the mesh misses, so their shares, and those of the lowest frequencies, depend on the mesh.", "Tunnelling between branches is in the conductivity, and is left out of the shares of the heat and of the medians.", "The crystal is taken as perfectly ordered, and any mixing of its elements on one kind of site, as in a solid solution, would usually lower the conductivity, and greatly if their masses differ widely.", "An element's sites are numbered in the order in which the structure lists them.", "Wavevectors q are in the reciprocal axes of the conventional cell.", "The values leave out spin–orbit coupling.", "The remaining notes are on the crystal's structure and ground state.", "The gap in r²SCAN is typically 20 to 30% too narrow, by our tests."], "values": {"conductivity_W_per_m_K": 16, "conductivity_by_axis_W_per_m_K": {"a": 14, "b": 15, "c": 18}, "isotopically_pure_conductivity_W_per_m_K": 16, "conductivity_in_100_nm_grains_W_per_m_K": 8.9, "conductivity_by_axis_within_one_100_nm_grain_W_per_m_K": {"a": 7.7, "b": 7.8, "c": 11}, "frequency_below_which_heat_is_carried_in_100_nm_grains_cm-1": {"50%": 96, "90%": 236}, "percent_of_heat_by_the_lowest_three_branches_in_100_nm_grains": 59, "lattice_thermal_diffusivity_mm2_per_s": 6.8, "isochoric_heat_capacity_MJ_per_m3_K": 2.32, "heat_carriers": {"median_free_path_nm": 68, "median_speed_km_per_s": 3.1, "median_lifetime_ps": 22, "percent_of_heat_capacity_that_carries_half_the_heat": 1.5}, "frequency_below_which_heat_is_carried_cm-1": {"50%": 71, "90%": 203}, "percent_of_heat_by_frequency_cm-1": {"0 to 25": 6, "25 to 50": 23, "50 to 75": 26, "75 to 100": 16, "100 to 125": 9, "125 to 150": 3, "150 to 175": 3, "175 to 200": 4, "200 to 225": 4, "225 to 250": 2, "over 250": 5}, "percent_of_heat_by_branch": {"1": 27, "2": 30, "3": 18, "4": 4, "5": 3, "6": 1, "7 to 48": 18}, "modes_that_carry_the_most_heat": [{"branch": 3, "at": "q = (0, 1/7, 0)", "equivalent_wavevectors": 2, "frequency_cm-1": 51, "speed_km_per_s": 5.8, "lifetime_ps": 58, "percent_of_heat": 2.5}, {"branch": 2, "at": "q = (0, 0, 1/9)", "equivalent_wavevectors": 2, "frequency_cm-1": 24, "speed_km_per_s": 3.3, "lifetime_ps": 220, "percent_of_heat": 2.5}, {"branch": 1, "at": "q = (0, 1/7, 0)", "equivalent_wavevectors": 2, "frequency_cm-1": 28, "speed_km_per_s": 3.2, "lifetime_ps": 170, "percent_of_heat": 2.3}, {"branch": 2, "at": "q = (1/7, 0, 0)", "equivalent_wavevectors": 2, "frequency_cm-1": 25, "speed_km_per_s": 3.6, "lifetime_ps": 170, "percent_of_heat": 2.2}, {"branch": 2, "at": "q = (0, 1/7, 1/9)", "equivalent_wavevectors": 4, "frequency_cm-1": 37, "speed_km_per_s": 3.3, "lifetime_ps": 100, "percent_of_heat": 2.2}, {"branch": 2, "at": "q = (1/7, 1/7, 1/9)", "equivalent_wavevectors": 8, "frequency_cm-1": 42, "speed_km_per_s": 3.1, "lifetime_ps": 59, "percent_of_heat": 2.0}, {"branch": 1, "at": "q = (1/7, 0, 0)", "equivalent_wavevectors": 2, "frequency_cm-1": 22, "speed_km_per_s": 3.2, "lifetime_ps": 160, "percent_of_heat": 1.7}, {"branch": 1, "at": "q = (0, 0, 1/9)", "equivalent_wavevectors": 2, "frequency_cm-1": 22, "speed_km_per_s": 3.1, "lifetime_ps": 180, "percent_of_heat": 1.7}], "heat_capacity_weighted_anharmonic_linewidth_percent_of_frequency": 1.1, "cubic_forces_at_classical_thermal_displacements_percent_of_harmonic": 15, "four_phonon_percent_of_heat_carrying_phonons_scattering": 4, "tunnelling_percent_of_conductivity": 2}, "structure": {"cell": {"a": 6.767, "b": 5.693, "c": 5.24}, "sites": [["Li", "2a", 0, 0.1583, 0], ["Mg", "4b", 0.2468, 0.3258, 0.4978], ["Re", "2a", 0, 0.8266, 0.4896], ["N", "2a", 0, 0.1307, 0.593], ["N", "2a", 0, 0.8174, 0.1457], ["N", "4b", 0.2212, 0.6777, 0.6002]], "relaxed_in": "r²SCAN", "starting_structure": "a calculated one from the Alexandria database"}, "ground_state": {"method": "r²SCAN", "program": "dft", "energy_above_hull_meV_per_atom": 0, "magnetic_order": "none"}, "notes_on_the_results": {"notes": ["The conductivity would be 4% higher without four-phonon scattering, and 1% lower in the relaxation-time approximation.", "Our own correction for the longest sound waves, which phono3py's mesh samples poorly, gives 13% of the conductivity.", "The grains' walls are taken to scatter every phonon. The conductivity in grains includes 0.28 W/(m K) of tunnelling, which was calculated again with the walls' scattering added to the modes' widths. The values by axis within one grain include tunnelling.", "By the fitted force constants, the lowest optical mode at Γ is 120 cm⁻¹, moving the atoms mostly along a, with 77% of its kinetic energy on Re and 20% on N (19% on N3); and the lowest mode of the waves that double the cell, at q = (0, 1/2, 0), is 73 cm⁻¹, moving the atoms mostly along a, with 66% of its kinetic energy on Re, 18% on N and 14% on Mg. A mode can be low because its atoms are heavy, so these shares needn't show which atom is held most loosely.", "A separate calculation of its harmonic spectrum, by frozen waves, found no imaginary mode at its own wavevectors."]}, "run_times": {"this_property": ["Drawing of randomly displaced supercells: 2 s on 4 vCPUs (AMD EPYC).", "r²SCAN single point, 58 runs: from 6 s to 25 s (both of those: 80 atoms, 4 k-points) on 16 vCPUs, summing to 10 min.", "r²SCAN single point, 32 runs: from 12 s (80 atoms, 2 k-points) to 27 s (48 atoms, 2×2×2 k-mesh) on 4 vCPUs (Intel Xeon), summing to 9.6 min.", "r²SCAN DFPT permittivity and Born charges with their ground state (16 atoms, 48 k-points, further k-points of its own for the field's response): 10 s on 16 vCPUs (Intel Xeon).", "phono3py and FourPhonon, phonon Boltzmann transport with three-phonon scattering and randomly sampled four-phonon processes, after a fit of force constants to given forces (16 atoms, 441 three-phonon q-points): 3.2 min on 16 vCPUs (Intel Xeon).", "Together these used 4.3 vCPU-hours."]}}